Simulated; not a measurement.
{"formula": "KAuI6", "space_group": "P-1", "property": "refractive index and optical absorption", "method": {"name": "r²SCAN+rVV10 by independent particles, moved to HSE06's gap, without excitons, local fields, phonons or spin–orbit coupling", "program": "dft", "known_error": "In our tests on 54 crystals with direct gaps over 1.2 eV, it missed the refractive index measured below the gap by 3% on average, while Abbe numbers were about a quarter too high, and absorption near the edge was often only half the measured."}, "notes": ["Local fields, which are strong in a molecule or a molecular ion, would lower the index most along its bonds, and can halve the birefringence. If p, d or f levels of Au and I form a band edge, spin–orbit coupling mixes them, which can brighten a weak or forbidden transition, though not one that parity forbids, and can shrink the spread between polarisations.", "The onsets share the error of HSE06's gap. In our one test on a compound with trivalent Cu, Ag or Au, the mixed-valent AgO, HSE06's gap was a few tenths of an eV narrower than the measured one, though it often overstates other metals' gaps between d levels.", "Coordinates of k are in the reciprocal axes of the conventional cell.", "The remaining notes are on the crystal's structure and ground state.", "With spin–orbit coupling a gap in r²SCAN+rVV10 is usually too narrow, so it needn't be nearer the real one than the gap without."], "caution": "Some of these results are doubtful; see the notes after them.", "structure": {"cell": {"a": 5.605, "b": 8.042, "c": 7.585, "alpha": 97.65, "beta": 105.49, "gamma": 94.06}, "sites": [["K", "1a", 0, 0, 0], ["Au", "1e", 0.5, 0.5, 0], ["I", "2i", 0.2147, 0.1161, 0.5729], ["I", "2i", 0.2588, 0.6291, 0.2346], ["I", "2i", 0.4077, 0.7542, 0.8116]], "relaxed_in": "r²SCAN+rVV10", "starting_structure": "a calculated one from the Alexandria database"}, "values": {"refractive_index_at_long_wavelengths": 2.66, "electronic_permittivity": 7.06, "refractive_index_at_589_nm": 3.47, "refractive_index_at_589_nm_by_polarisation": {"at 16° from c": 2.91, "at 44° from a": 3.74, "at 39° from b": 3.75}, "birefringence_at_long_wavelengths": 0.382, "birefringence_at_589_nm": 0.847, "abbe_number": null, "onset_of_direct_absorption_at_1_per_μm_eV": 1.73, "onset_above_band_gap_eV": 0.36, "onset_of_direct_absorption_at_10_per_μm_eV": 1.9, "direct_absorption_at_589_nm_per_μm": 20, "efficiency_of_an_ideal_solar_cell_0.5_μm_thick_by_direct_absorption_percent": 21.7}, "ground_state": {"method": "r²SCAN+rVV10", "program": "dft", "energy_above_hull_meV_per_atom": 10, "magnetic_order": "none"}, "notes_on_the_results": {"notes": ["Every transition is moved up by 0.55 eV, which makes the least direct gap 1.65 eV, as in HSE06. The band gap in HSE06 is 1.37 eV, and without phonons nothing is absorbed between the two.", "The transition across r²SCAN+rVV10's least direct gap, at a point near k = (−0.07, 0.42, 0.36), is weak: its Kane energy 2|p|²/m is 0.06 eV, as a mean over polarisations. The first transition at that point whose mean Kane energy is 1 eV or more lies 1.17 eV higher.", "Some polarisation reaches 1 per μm at 1.67 eV, and at 1.95 eV all of them do, a spread of 0.28 eV. The first polarisation lies at 13° from c and the last at 45° from a, 83° apart.", "Up to 9 eV, the mean ε₂, smoothed by 0.1 eV, has peaks of 12 at 2.8 eV, 2.7 at 4.9 eV, 3.4 at 6.4 eV and 4.9 at 7.8 eV.", "Light of 589 nm lies above the direct gap, so the index there is the real part of a complex one, which we haven't tested and which can change fast with the wavelength. The mean index doesn't rise from 656 nm to 486, where it is 3.74 and 3.53, so it has no Abbe number.", "Sunlight (AM1.5G) offers 33.9 mA/cm² above the band gap of 1.37 eV, of which a film 500 nm thick on a mirror, with no reflection at its front, absorbs 22.1 by direct transitions. With only the radiative loss of a perfect absorber with that gap, a film's efficiency would be 21.7%.", "Spin–orbit coupling, which is left out, narrows the least direct gap by 0.11 eV, and may move the onsets by as much.", "In hindsight, the test on AgO probably shows no error of HSE06's.", "The remaining notes are on the crystal's structure and ground state.", "The crystal's relaxation moved far from the starting structure.", "In our tests on compounds of Rh, Ir, Pd, Pt or Au with oxygen or a halogen, so narrow a gap in r²SCAN+rVV10 was typically 45 to 65% narrower than HSE06's, which may itself be too wide."]}, "run_times": {"this_property": ["HSE06 single point with band energies (8 atoms, 60 k-points, bands at 9 k-points): 20 s on 32 vCPUs (Intel Xeon).", "r²SCAN+rVV10 single point with independent-particle optics (8 atoms, 112 k-points, 120 bands, k·p interpolation between the k-points): 43 s on 16 vCPUs (Intel Xeon).", "r²SCAN+rVV10 single point with independent-particle optics (8 atoms, 112 k-points, 1 k-point for the optics, 15 empty bands): 34 s on 16 vCPUs (Intel Xeon).", "Together these used 31 vCPU-minutes."]}}